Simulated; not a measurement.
{"compound": "Ir(C15H26P)(CO)", "formula": "C16H26IrOP", "g_per_mol": 457.6, "ligands_with_charges_guessed_from_their_bond_lengths": {"C15H26P": "CCP(CC)CC[c-]1c(C)c(C)c(C)c1C, bound by 5 C and 1 P", "CO": "[C-]#[O+], bound by 1 C"}, "crystal": "The start is a measured structure (at 293 K, McConnell et al., 2006, doi:10.1039/b512054c; COD 7006567). As it's used here, it's in P2_1/c and is made of molecules, with 4 C16H26IrOP in a primitive cell.", "method": "Plane-wave PAW DFT in VASP 6.6.1, at 520 eV, without spin–orbit coupling. rev-vdW-DF2 relaxed the crystal, with its cell and in its starting symmetry unless a mode at Γ proved clearly unstable, and the free molecule. r²SCAN-D4, r²SCAN+rVV10 and, in all but the dearest crystals, PBE0-D4 are single points on those structures. The compound is taken to stay this crystal and to evaporate whole: melting, other crystal forms, the loss of a ligand and decomposition weren't calculated, so a value doesn't show that it can be sublimed. Each molecule is in a cube that keeps it over 9 Å from its images, with a dipole correction. The crystal's k-mesh is 3×2×1 for its energies, in a primitive cell of 7.0×14.0×16.6 Å, and repeats over at least 10.5 Å for its relaxation. PBE0's exact exchange is cut off at 7 Å in both phases. No larger or smaller molecule was tried in the vapour. Its vibrations weren't calculated, so it has no vapour pressure, and the crystal's stability is untested.", "known_errors": ["In a check against measurements, rev-vdW-DF2 met our marks for enthalpies and temperatures, but missed our mark for changes between like compounds. They're mostly halides, carbonyls, cyclopentadienyls and β-diketonates, with no amide or alkoxide. Some vibrations, single points and gases' shapes were redone after its first scores.", "On 69 measured crystals the enthalpy's mean error was 13% in rev-vdW-DF2, 13% in r²SCAN-D4, 19% in r²SCAN+rVV10 and 11% in PBE0-D4, with biases of +8%, +3%, +17% and +3%. Part of that is the measurements', as two of one compound differ by 13% on average, in the 39 that have several. In rev-vdW-DF2 the change between 92 like pairs was off by 14 kJ/mol (81% of its mean size), with the right sign in 40 of the 53 changes of 10 kJ/mol or more.", "On 29, the kelvins at which a measured pressure is reached were off by 8%, 12%, 8% and 12%, in that order of methods, and the pressures by a mean 1.0, 1.6, 1.0 and 1.7 powers of ten. For the 16 metal-organics, hypothetical packings included, log10 of the calculated pressure over the measured one averaged +1.2, +1.9, +0.1 and +2.4, and 9 M(acac)3's entropies of sublimation were 12 to 20% too high, which r²SCAN+rVV10's high enthalpies offset.", "Hypothetical packings were off by 24% in 25 enthalpies and 15% in 6 temperatures, in rev-vdW-DF2. The worst temperature, ZrBr4's, was off by -44%.", "A second DFT program, our DFT code, repeated 44 early crystals' static energies on the same structures. It differed by a mean 1.5% in r²SCAN+rVV10, but was always lower in rev-vdW-DF2: by 4 to 7% for compounds with carbon, and by up to 18% for halides.", "In small crystals, 680 eV (six tested) or finer grids (five) moved the static energies by 0.6% at most. Another 3 Å on the least vacuum and the mesh's least repeat (eleven) moved them by up to 0.3%, or 2% in SbI3. A larger cell for the vibrations moved six crystals' entropies by up to 1.6%, and their lowest optical modes by up to 7%, but in 39 whose first cell had forces of over 0.04 eV/Å it moved the entropy by up to 6%, and in 17 of those a low mode by 10 to 58%. ", "For a random 30 early molecules of over 35 atoms, a longer search of the gas's shapes, from another seed, gained at most 0.6 kJ/mol (0.3% of the static energy). "], "spin": {"net_unpaired_electrons": "0", "about": "No other spin of the crystal's own molecule was calculated."}, "sublimation": [{"change": "Ir(C15H26P)(CO), crystal → Ir(C15H26P)(CO), gas", "static_energy_kJ_per_mol": {"rev-vdW-DF2": 134.8, "r²SCAN-D4": 123.8, "r²SCAN+rVV10": 140.0, "PBE0-D4": 119.7, "range": "20.3 kJ/mol, 16% of their mean size"}, "enthalpy_at_298_K_kJ_per_mol_guessed_as_2RT_less": {"rev-vdW-DF2": 129.8, "r²SCAN-D4": 118.8, "r²SCAN+rVV10": 135.0, "PBE0-D4": 114.7, "range": "20.3 kJ/mol, 16% of their mean size"}}], "parts_of_the_first_static_energy_kJ_per_mol": {"parting_the_rigid_molecules_in_rev-vdW-DF2": 142.2, "their_relaxing_in_the_gas_in_rev-vdW-DF2": -7.4, "the_D4_term_of_r²SCAN-D4": 76.7, "the_D4_term_of_PBE0-D4": 123.9}, "in_rev-vdW-DF2": {"mean_bonds_Å": {"measured": {"Ir–C": 2.2, "Ir–P": 2.214}, "relaxed_crystal": {"Ir–C": 2.215, "Ir–P": 2.233}, "gas": {"Ir–C": 2.21, "Ir–P": 2.216}}, "crystal": {"density_g_per_cm3": 1.92, "short_contacts_between_molecules_Å": {"C···H": 2.59, "O···H": 2.37, "H···H": 2.16, "Ir···C": 4.2}, "space_group": "P2_1/c", "hall_symbol": "-P 2ybc", "cell_Å_and_degrees": [7.016, 16.556, 14.03, 90.0, 103.784, 90.0], "fractional_sites": "Ir 0.7080 0.0543 0.2099; P 0.5836 0.1653 0.2623; O 0.9754 0.1523 0.1149; C 0.8727 0.1116 0.1520; C 0.8962 0.1979 0.4276; C 0.5336 0.2724 0.1015; C 0.9702 0.8835 0.2954; C 0.6908 0.8769 0.0816; C 0.7347 0.9698 0.4381; C 0.2816 0.9627 0.0874; C 0.3365 0.0421 0.3022; C 0.7450 0.2373 0.3439; C 0.4273 0.2326 0.1726; C 0.4189 0.1260 0.3376; C 0.7733 0.9231 0.2655; C 0.6456 0.9210 0.1670; C 0.6711 0.9632 0.3287; C 0.4620 0.9589 0.1696; C 0.4829 0.9891 0.2683; H 0.9956 0.2436 0.4699; H 0.9825 0.1526 0.3983; H 0.8253 0.1671 0.4797; H 0.6149 0.2275 0.0687; H 0.6379 0.3189 0.1383; H 0.4263 0.3019 0.0415; H 0.0530 0.8907 0.2384; H 0.9573 0.8180 0.3087; H 0.0590 0.9101 0.3635; H 0.8425 0.8877 0.0757; H 0.5914 0.8950 0.0116; H 0.6745 0.8109 0.0897; H 0.8896 0.9527 0.4652; H 0.6475 0.9288 0.4731; H 0.7167 0.0311 0.4649; H 0.3179 0.9624 0.0153; H 0.1939 0.0172 0.0916; H 0.1859 0.9097 0.0886; H 0.2858 0.0121 0.3622; H 0.2048 0.0492 0.2420; H 0.8198 0.2720 0.2963; H 0.6508 0.2805 0.3718; H 0.3038 0.1952 0.1328; H 0.3663 0.2788 0.2138; H 0.5101 0.1229 0.4133; H 0.2999 0.1697 0.3382"}, "gas": {"Ir(C15H26P)(CO)": {"search": "The learned potential OrbMol-v2 relaxed 32 shaken starts, with any groups turned, and no other isomer tried. DFT relaxed the shape that it has in the crystal's start, and the potential's lowest. They ended within 0.3 kJ/mol.", "ligand_atoms_at_bonding_distance": "Ir has 6 C and 1 P", "dipole_D": 4.77, "structure_Å": "Ir -0.451 0.092 0.050; P 1.156 -0.275 1.532; O -2.500 0.500 2.230; C -1.730 0.351 1.345; C 1.639 2.419 2.248; C 0.929 -3.080 1.775; C -1.414 2.294 -2.419; C -2.541 -0.691 -2.532; C 1.681 2.169 -1.710; C -0.137 -2.695 -1.931; C 2.385 -0.903 -0.940; C 1.578 0.995 2.801; C 1.128 -1.794 2.576; C 2.697 -0.405 0.489; C -0.652 1.062 -2.045; C -1.164 -0.299 -2.095; C 0.734 1.009 -1.703; C -0.084 -1.205 -1.809; C 1.069 -0.389 -1.485; H 1.801 3.144 3.059; H 0.699 2.667 1.732; H 2.461 2.541 1.525; H 1.783 -3.275 1.107; H 0.022 -3.006 1.157; H 0.828 -3.948 2.444; H -2.481 2.200 -2.173; H -1.340 2.489 -3.504; H -1.027 3.179 -1.894; H -3.285 0.065 -2.244; H -2.847 -1.647 -2.085; H -2.589 -0.803 -3.631; H 1.223 3.074 -1.282; H 1.993 2.412 -2.742; H 2.595 1.958 -1.139; H -1.119 -3.088 -1.630; H 0.619 -3.187 -1.303; H 0.042 -3.012 -2.975; H 3.216 -0.617 -1.612; H 2.356 -2.004 -0.942; H 0.788 0.919 3.568; H 2.528 0.705 3.285; H 2.060 -1.827 3.169; H 0.293 -1.652 3.284; H 3.113 0.616 0.458; H 3.455 -1.038 0.985"}}}, "run_times": ["r²SCAN single point on a molecule, to choose its spin, in VASP (45 atoms): 158 s on 16 vCPUs (AMD EPYC).", "rev-vdW-DF2 relaxation of a crystal and its cell in VASP (180 atoms): 2,136 s on 16 vCPUs (AMD EPYC).", "single points on a crystal, up to r²SCAN+rVV10, in VASP (180 atoms): 1,052 s on 16 vCPUs (AMD EPYC).", "single points on a crystal, up to PBE0, in VASP (180 atoms): 8,313 s on 32 vCPUs (AMD EPYC).", "rev-vdW-DF2 single point on a molecule in its crystal's shape, in VASP (45 atoms): 180 s on 16 vCPUs (AMD EPYC).", "a search of a molecule's shapes, with the learned potential OrbMol-v2 (45 atoms): 104 s on 8 vCPUs (Intel Xeon).", "rev-vdW-DF2 relaxation of a molecule in VASP, 2 runs (45 atoms): 855 to 1,589 s each on 16 vCPUs (AMD EPYC).", "single points on a molecule, up to r²SCAN+rVV10, in VASP (45 atoms): 317 s on 16 vCPUs (Intel Xeon).", "single points on a molecule, up to PBE0, in VASP (45 atoms): 427 s on 16 vCPUs (Intel Xeon)."]}